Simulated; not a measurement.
{"formula": "KAu(N3)4", "space_group": "C2/c", "property": "effective masses", "method": {"name": "r²SCAN without spin–orbit coupling or phonons, as the bare bands' conductivity masses, averaged over each edge's carriers at 300 K", "program": "The DFT code and BoltzTraP2 26.3.1"}, "notes": ["A carrier's mass is the harmonic mean over directions.", "The distance to the next band is the least at one k-point, among the states within 0.1 eV of the edge.", "Spin–orbit coupling on its heavy atoms can change the masses markedly.", "Coordinates of k are in the reciprocal axes of the conventional cell.", "The remaining notes are on the crystal's structure and ground state.", "r²SCAN makes azides too stable beside N₂. So an azide can seem stable though the real one would release energy by giving off N₂.", "The gap in r²SCAN is typically 20 to 30% too narrow, by our tests."], "caution": "Some of these results are doubtful; see the notes after them.", "structure": {"cell": {"a": 10.767, "b": 10.444, "c": 7.651, "beta": 91.94}, "sites": [["K", "4e", 0, 0.0814, 0.25], ["Au", "4e", 0, 0.4924, 0.25], ["N", "8f", 0.0909, 0.1734, 0.9234], ["N", "8f", 0.1069, 0.2747, 0.8713], ["N", "8f", 0.1204, 0.3459, 0.3171], ["N", "8f", 0.1355, 0.3786, 0.8167], ["N", "8f", 0.1884, 0.099, 0.5455], ["N", "8f", 0.2177, 0.3775, 0.3877]], "relaxed_in": "r²SCAN", "starting_structure": "a calculated one from the Materials Project"}, "values": {"electron_mass_mₑ": 3.8, "electron_masses_by_direction_mₑ": {"at 10° from [101]": 2.0, "along b": 4.1, "at 24° from c": 18}, "electron_density_of_states_mass_mₑ": 6.3, "effective_density_of_conduction_states_at_300_K_per_cm3": 4e+20, "conduction_bottom_at": "near k = (0.02, 0.25, −0.04)", "distance_to_the_next_conduction_band_eV": 0.0, "hole_mass_mₑ": 6.5, "hole_masses_by_direction_mₑ": {"at 11° from a": 4.3, "along b": 6.7, "at 11° from the normal to the ab plane": 13}, "hole_density_of_states_mass_mₑ": 12, "effective_density_of_valence_states_at_300_K_per_cm3": 1e+21, "valence_top_at": "near k = (0.75, 0, −0.21)", "distance_to_the_next_valence_band_eV": 0.0}, "ground_state": {"method": "r²SCAN", "program": "dft", "energy_above_hull_meV_per_atom": 572, "magnetic_order": "none"}, "notes_on_the_results": {"on_the_method": {"known_error": "We have no test on bands as narrow as its electrons' and holes', whose masses depend strongly on the functional, and whose real carriers often hop as small polarons."}}, "run_times": {"this_property": ["r²SCAN single point with band energies, 5 runs (28 atoms, 24 k-points): from 7 s (bands at 44 k-points) to 42 s (bands at 283 k-points) on 16 vCPUs (AMD EPYC), summing to 2.3 min.", "r²SCAN single point with band energies, 2 runs (28 atoms, 24 k-points): 13 s (bands at 2 k-points) and 14 s (bands at 7 k-points) on 4 vCPUs (AMD EPYC).", "BoltzTraP2, band interpolation and Boltzmann transport (28 atoms, 8 bands, 556 irreducible k-points): 24 s on 4 vCPUs (AMD EPYC).", "Together these used 41 vCPU-minutes."]}}